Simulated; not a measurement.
{"formula": "KTl2WCl8", "space_group": "P2/m", "property": "refractive index and optical absorption", "method": {"name": "r²SCAN+U+rVV10 by independent particles, moved to HSE06's gap, without excitons, local fields, phonons or spin–orbit coupling", "program": "dft", "known_error": "We have no test on magnets, and in our tests on 54 other crystals with direct gaps over 1.2 eV, it missed the refractive index measured below the gap by 3% on average."}, "notes": ["In a magnet one shift for all transitions is crude, and those within an ion's own shell, which colour many such crystals, are missing. With Tl, spin–orbit coupling could lower the edge by anything from almost nothing to about 1.2 eV, and no value from this spectrum is corrected for that. If p, d or f levels of Tl and W form a band edge, spin–orbit coupling mixes them, which can brighten a weak or forbidden transition, though not one that parity forbids, and can shrink the spread between polarisations.", "Spin–orbit coupling, which is left out, may change the gap and this spectrum.", "The onsets share the error of HSE06's gap. In our one test on a magnet of a 4d or 5d metal HSE06's gap was about 2 eV wider than the measured one, and in 44 magnetic insulators of 3d metals it missed by 0.7 eV on average.", "The remaining notes are on the crystal's structure and ground state.", "The magnetic orders were compared without spin–orbit coupling, which is strong on W, and can change which is lowest.", "r²SCAN+U+rVV10 can choose the wrong magnetic order, or give one to a crystal that really has none."], "caution": "Some of these results are doubtful; see the notes after them.", "structure": {"cell": {"a": 5.759, "b": 8.989, "c": 7.638, "beta": 114.24}, "sites": [["K", "1a", 0, 0, 0], ["Tl", "2k", 0, 0.2372, 0.5], ["W", "1b", 0, 0.5, 0], ["Cl", "2m", 0.2981, 0, 0.7376], ["Cl", "2n", 0.2326, 0.5, 0.8185], ["Cl", "4o", 0.2636, 0.3117, 0.2044]], "relaxed_in": "r²SCAN+U+rVV10 (U = 3 eV on W)", "starting_structure": "a calculated one from the Alexandria database"}, "values": {"refractive_index_at_long_wavelengths": 2.25, "electronic_permittivity": 5.07, "refractive_index_at_589_nm": 1.73, "refractive_index_at_589_nm_by_polarisation": {"along c": 1.39, "along b": 1.78, "perpendicular to the bc plane": 2.07}, "birefringence_at_long_wavelengths": 0.561, "birefringence_at_589_nm": 0.685, "abbe_number": null, "onset_of_direct_absorption_at_1_per_μm_eV": 1.38, "onset_above_band_gap_eV": 0.13, "onset_of_direct_absorption_at_10_per_μm_eV": 1.52, "direct_absorption_at_589_nm_per_μm": 9.5, "efficiency_of_an_ideal_solar_cell_0.5_μm_thick_by_direct_absorption_percent": 29.6}, "ground_state": {"method": "r²SCAN+U+rVV10", "program": "dft", "energy_above_hull_meV_per_atom": 99, "magnetic_order": "antiferromagnetic"}, "notes_on_the_results": {"notes": ["Every transition is moved up by 0.53 eV, which makes the least direct gap 1.36 eV, as in HSE06. The band gap in HSE06 is 1.25 eV, and without phonons nothing is absorbed between the two.", "The transition across r²SCAN+U+rVV10's least direct gap is weak: its Kane energy 2|p|²/m is 0.20 eV, as a mean over polarisations. No transition at that point up to 3.0 eV higher has a mean Kane energy of 1 eV.", "Some polarisation reaches 1 per μm at 1.36 eV, and at 1.83 eV all of them do, a spread of 0.47 eV. The first polarisation lies along b and the last perpendicular to the bc plane, 90° apart.", "Up to 8 eV, the mean ε₂, smoothed by 0.1 eV, has peaks of 5.4 at 1.7 eV, 2.2 at 2.6 eV, 1.6 at 3.8 eV and 4.8 at 7.0 eV.", "Light of 589 nm lies above the direct gap, so the index there is the real part of a complex one, which we haven't tested and which can change fast with the wavelength. The mean index rises by 0.1203 from 656 to 486 nm, for an Abbe number of 6.2, which doesn't count, since the crystal absorbs at or near those wavelengths.", "Sunlight (AM1.5G) offers 37.7 mA/cm² above the band gap of 1.25 eV, of which a film 500 nm thick on a mirror, with no reflection at its front, absorbs 33.8 by direct transitions. With only the radiative loss of a perfect absorber with that gap, a film's efficiency would be 29.6%.", "The remaining notes are on the crystal's structure and ground state.", "The crystal's strongest bonds, judged by their lengths, formed layers before its relaxation, and now form a three-dimensional network.", "The gap in r²SCAN+U+rVV10 may be too narrow, but a U on Mo or W can also open a gap in a crystal that is really a metal."]}, "run_times": {"this_property": ["HSE06 single point with band energies, 2 runs (24 atoms, 18 k-points, bands at 7 k-points, spin-polarised): 55 to 57 s each on 32 vCPUs (Intel Xeon).", "PBEsol+U single point, 2 runs (24 atoms, 4 k-points, spin-polarised): 10 to 12 s each on 4 vCPUs (AMD EPYC).", "PBEsol+U search for the lowest filling of the orbitals (24 atoms, 4 k-points, spin-polarised, light settings): 66 s on 4 vCPUs (AMD EPYC).", "r²SCAN+U+rVV10 single point with independent-particle optics (24 atoms, 60 k-points, 30-point k-mesh for the optics, 241 bands, k·p interpolation between the k-points, spin-polarised): 1.9 min on 16 vCPUs (Intel Xeon).", "r²SCAN+U+rVV10 single point with independent-particle optics (24 atoms, 60 k-points, 1 k-point for the optics, 48 empty bands, spin-polarised): 2.6 min on 16 vCPUs (Intel Xeon).", "Together these used 2.3 vCPU-hours."]}}